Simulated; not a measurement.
{"formula": "TlPO4", "space_group": "Cmcm", "property": "orbital make-up of the electronic states", "method": {"name": "r²SCAN, with Löwdin's projections of the states", "program": "our DFT code", "known_error": "In our tests on 61 crystals, our DFT code and VASP agreed within 0.05 eV on a centre and 1 point on a share nine times in ten, but another choice of orbitals often changes a share by 10 to 60% of itself, and typically moves a centre by 0.1 eV, or by 0.3 for an early metal's d and 0.7 for a metal's p."}, "notes": ["Our DFT code projects the states on free atoms' orbitals, made orthogonal by Löwdin's method, and our own script averages over energy, so counts and shares are approximate.", "A shell's centre is the mean energy of the middle 80% of its filled states, over all its element's atoms, and its marks are the means around their 10% and 90% points. Its count includes its share of the bonds, so a formally empty shell has one too.", "What a shell has below the lowest energy that is counted, as in the 2s bands of N, O and F, is left out, so its count can be short.", "Energies are from the valence-band top, and states are counted down to −12 eV, or −17 for Tl 6s. A shell may have gaps between its marks, so its centre is a mean and needn't be a level. Weight in a distant band can pull a mark far out, and the centre too.", "The shares of the highest filled and the lowest empty state are means over any states that are degenerate with them. Those within 0.3 eV can differ, since a flatter band nearby can outweigh that state.", "The rest of the states lies in shells that aren't named, such as most elements' outer s, or in no orbital, as between the atoms.", "These states are calculated without spin–orbit coupling, which would split Tl 6p.", "The remaining notes are on the crystal's structure and ground state.", "The gap in r²SCAN is typically 20 to 30% too narrow, by our tests."], "structure": {"cell": {"a": 5.441, "b": 8.097, "c": 7.151}, "sites": [["Tl", "4a", 0, 0, 0], ["P", "4c", 0, 0.3546, 0.25], ["O", "8f", 0, 0.2577, 0.0673], ["O", "8g", 0.2335, 0.467, 0.25]], "relaxed_in": "r²SCAN", "starting_structure": "a measured one from the Crystallography Open Database"}, "values": {"filled_shells": {"Tl 6s": {"electrons_per_atom": 0.7, "centre_eV": -6.31, "lower_mark_eV": -8.4, "upper_mark_eV": -2.8}, "Tl 6p": {"electrons_per_atom": 0.7, "centre_eV": -4.51, "lower_mark_eV": -7.7, "upper_mark_eV": -2.1}, "P 3p": {"electrons_per_atom": 1.1, "centre_eV": -5.01, "lower_mark_eV": -7.6, "upper_mark_eV": -2.9}, "O 2p": {"electrons_per_atom": 5.0, "centre_eV": -2.89, "lower_mark_eV": -7.0, "upper_mark_eV": -0.6}}, "shares_within_0.3_eV_of_the_valence_band_top_percent": {"O 2p": 95, "the rest": 4}, "shares_within_0.3_eV_of_the_conduction_band_bottom_percent": {"Tl 6s": 56, "O 2p": 14, "P 3p": 3, "Tl 6p": 1, "the rest": 26}, "shares_of_the_highest_filled_state_percent": {"O 2p": 97, "the rest": 3}, "shares_of_the_lowest_empty_state_percent": {"Tl 6s": 58, "O 2p": 11, "P 3p": 3, "the rest": 28}}, "ground_state": {"method": "r²SCAN", "program": "our DFT code", "energy_above_hull_meV_per_atom": 0, "magnetic_order": "none"}, "run_times": {"this_property": ["Our DFT code, r²SCAN single point with density of states (12 atoms, 144 k-points, 1,152-point k-mesh for the density of states): 12 s on 16 vCPUs (AMD EPYC)."]}}